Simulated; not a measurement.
{"formula": "TiPd6Cu", "space_group": "P4/mmm", "property": "optical response and colour of a metal", "method": {"name": "r²SCAN", "program": "dft", "known_error": "In our tests on 21 metals, its reflectance near 633 nm missed the measured one by 4 percentage points in the median, but by 19 to 28 in copper, TiN and AuAl₂, and in an earlier test by 38 in VN."}, "notes": ["The spectrum is that of independent particles, without local fields or spin–orbit coupling. The free electrons' damping isn't calculated, but taken as 0.1 eV. The transitions between bands are smeared by 0.1 eV, and their lifetimes, which would smooth peaks and dips, are left out.", "A reflectance is a flat surface's at normal incidence, and the colour is that of its mirror reflection in daylight. They and ε are means over polarisations. The film is free-standing and has that mean ε, and the sunlight is AM1.5G. The sphere is far smaller than the wavelength, and a value for a range is a mean over photon energy.", "The lowest plasmon is taken as the first energy at which ε₁ rises through zero with an ε₂ under 2, or under 5 if that zero is sharp. The strongest peak of energy loss can lie far higher. Over 8 eV ε₁ often grazes zero, so the plasmon can be many eV wide, and another zero could have counted. Its energy hasn't been tested against measurement."], "structure": {"cell": {"a": 5.495, "c": 3.837}, "sites": [["Ti", "1a", 0, 0, 0], ["Pd", "2f", 0, 0.5, 0], ["Pd", "4k", 0.2495, 0.2495, 0.5], ["Cu", "1c", 0.5, 0.5, 0]], "relaxed_in": "r²SCAN", "starting_structure": "a calculated one from the Alexandria database"}, "values": {"unscreened_plasma_energy_of_free_electrons_eV": 4.38, "least_unscreened_plasma_energy_over_polarisations_eV": 4.17, "polarisation_of_plasmon_and_onset": "none, as they are those of the mean ε", "lowest_plasmon_eV": 8.42, "interband_onset_eV": null, "reflectance_percent": {"450 nm": 66, "550 nm": 69, "633 nm": 66, "650 nm": 65}, "permittivity_at_633_nm": {"ε1": -2.6, "ε2": 43}, "interband_ε2": {"0.5 eV": 52, "0.75 eV": 55, "1 eV": 42, "1.25 eV": 30, "1.5 eV": 41, "2 eV": 43, "3 eV": 17, "5 eV": 5.2}, "plasmonic_quality_−ε1/ε2_at_633_nm": 0.06, "colour_CIELAB": {"L*": 86, "a*": -1, "b*": 2, "C*": 2}, "sunlight_absorbed_by_an_opaque_piece_percent": 34, "daylight_through_a_10_nm_film_percent": 11, "width_of_hyperbolic_range_eV": 0.0, "absorption_of_a_small_sphere_in_water_um2_per_um3": {"400 to 700 nm": 9.7, "700 to 1350 nm": 3.6}, "mean_interband_ε2_from_800_to_2500_nm": 43}, "ground_state": {"method": "r²SCAN", "program": "dft", "energy_above_hull_meV_per_atom": 19, "magnetic_order": "none"}, "notes_on_the_results": {"notes": ["The free electrons' plasma energy is 4.38 eV (4.5 across c and 4.2 along c). The mean ε₁ first rises through zero at 0.72 eV, but with an ε₂ of 59 that is too damped to count as a plasmon. The lowest zero that is sharp, or has little loss, is the plasmon at 8.42 eV.", "Up to 8 eV, the mean ε₂ of the transitions between bands has a local peak of 43 at 1.9 eV. It is already over 1 at 0.3 eV, the lowest energy that is looked at, so no onset is given. A clear window, in which it stays under 1 just above the plasmon, is looked for only where the plasmon lies under 5 eV.", "At 633 nm, by axis, ε is −5.4 + 43i across c and 3.1 + 43i along c. Depending on the polarisation, it reflects 67% across c and 64% along c, a contrast of 3 points.", "The absorption of a small sphere of it in water has no strong, clear peak between 0.5 and 5 eV, but rises to 103 μm² per μm³ by 5 eV. The sphere's plasmon needs ε₁ near −3.5 and a small ε₂.", "From 0.61 eV to 0.86 eV, ε₁ is negative for one polarisation and positive for another, and that is the widest of several such stretches. But to count as hyperbolic it has to be larger in size than ε₂ in both, and no such range is 0.05 eV wide. Within that stretch it comes nearest at 0.68 eV, where ε is −10 + 56i across c and 10 + 59i along c."]}, "run_times": {"this_property": ["r²SCAN single point with independent-particle optics (8 atoms, 504 k-points, 252-point k-mesh for the optics, 143 bands, k·p interpolation between the k-points): 1.7 min on 4 vCPUs (AMD EPYC)."]}}